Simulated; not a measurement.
{"formula": "AlP", "space_group": "F-43m", "property": "band gap under pressure", "method": {"name": "r²SCAN, from cells of slightly less and more volume with the shape and atoms relaxed, at 0 K", "program": "dft", "known_error": "In our tests of r²SCAN on nine mostly stiff crystals without moments, the gap's dE/d ln V was on average 1.0 eV from the measured one and its dE/dP 7 meV per GPa, though a soft crystal's error per GPa can be many times that."}, "notes": ["The remaining notes are on the crystal's structure and ground state.", "The gap in r²SCAN is typically 20 to 30% too narrow, by our tests."], "values": {"gap_slope_with_pressure_meV_per_GPa": -19.8, "gap_slope_with_log_volume_eV": 1.79, "least_direct_gap_slope_with_log_volume_eV": -9.16, "hydrostatic_bulk_modulus_GPa": 90.4}, "measured": ["Measured: bulk modulus 95 GPa."], "structure": {"cell": {"a": 5.479}, "sites": [["Al", "4a", 0, 0, 0], ["P", "4c", 0.25, 0.25, 0.25]], "relaxed_in": "r²SCAN", "starting_structure": "a measured one from the Crystallography Open Database"}, "ground_state": {"method": "r²SCAN", "program": "dft", "energy_above_hull_meV_per_atom": 0, "band_gap_eV": 1.93, "magnetic_order": "none"}, "notes_on_the_results": {"notes": ["With 2% less and more volume (steps of 0.02 in ln V), and the shape and atoms relaxed, the pressure changes by +1.88 and −1.74 GPa, which is a bulk modulus of 90.4 GPa.", "The r²SCAN gap changes by −37 meV when squeezed and by +35 meV when stretched, so dE/d ln V is 1.79 eV and dE/dP is −19.8 meV per GPa.", "The least direct gap changes by +184 meV when squeezed and by −183 meV when stretched, so its dE/d ln V is −9.16 eV and its dE/dP is 101.3 meV per GPa."]}, "run_times": {"this_property": ["r²SCAN relaxation in a fixed cell, 3 runs (2 atoms, 1,024 k-points, 1 step): 3 to 5 s each on 4 vCPUs, summing to 11 s.", "r²SCAN single point with band energies, 3 runs (2 atoms, 6×6×6 k-mesh, bands at 32 k-points): 1 s each on 4 vCPUs (AMD EPYC), summing to 3 s.", "Together these used 56 vCPU-seconds."]}}